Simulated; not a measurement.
{"formula": "Y2Pt3Al4Ge", "space_group": "P-4m2", "property": "relaxed structure and formation energy", "method": {"name": "r²SCAN", "program": "dft", "known_error": "On alloys and other crystals with few anions or none in our tests, it missed measured formation enthalpies by 0.05 eV per atom and volumes by 1.5% on average. Its competing phases and elements may have used any of our builds. Put on one zero, their energies agreed within 0.13 meV per atom in nine of ten, but about one magnetic run in fifty ended in another state."}, "notes": ["A learned potential took the relaxation's first steps, and DFT finished it. No distortion of lower symmetry was looked for, except any that an order of spins or orbitals brings, so the crystal may be unstable against one.", "The values with spin–orbit coupling rest on a further run, with no atom moved. All the others leave it out.", "The hull is built from a list of measured and predicted phases of these elements, in the same method. Most of those were relaxed by a learned potential and then loosely by DFT, which in a few left the potential's cell as it was.", "In our tests the cohesive energies of 22 transition metals missed by 0.4 eV per atom on average, and a compound carries its elements' errors in proportion.", "The states at the Fermi level are averaged over about 0.1 eV.", "A label such as Pt1 counts that element's sites, in the structure's order.", "The formation energy is relative to hcp Y (ferromagnetic in r²SCAN, unlike the real metal; the moments lower that metal by about 40 meV per Y atom), fcc Pt, fcc Al and diamond Ge.", "Our list of phases has no other structure of this formula, so none was compared."], "structure": {"cell": {"a": 4.209, "c": 10.432}, "sites": [["Y", "2g", 0, 0.5, 0.2512], ["Pt", "1a", 0, 0, 0], ["Pt", "2g", 0, 0.5, 0.6318], ["Al", "1c", 0.5, 0.5, 0.5], ["Al", "1d", 0, 0, 0.5], ["Al", "2g", 0, 0.5, 0.8622], ["Ge", "1b", 0.5, 0.5, 0]], "relaxed_in": "r²SCAN", "before_relaxation": {"source": "a calculated one from the Alexandria database", "space_group": "P-4m2", "cell": {"a": 4.257, "c": 10.394}, "sites": [["Y", "2g", 0, 0.5, 0.2501], ["Pt", "1a", 0, 0, 0], ["Pt", "2g", 0, 0.5, 0.6304], ["Al", "1c", 0.5, 0.5, 0.5], ["Al", "1d", 0, 0, 0.5], ["Al", "2g", 0, 0.5, 0.8628], ["Ge", "1b", 0.5, 0.5, 0]]}}, "values": {"formation_energy_eV_per_atom": -1.038, "energy_above_hull_meV_per_atom": 85, "cohesive_energy_eV_per_atom": 5.39, "band_gap_eV": 0.0, "states_at_fermi_level_per_eV_per_atom": 0.5, "unenhanced_sommerfeld_coefficient_mJ_per_K2_per_mol_of_atoms": 1.17, "density_g_per_cm3": 8.48, "volume_Å3_per_atom": 18.48, "magnetic_order": "none", "formation_energy_with_spin_orbit_eV_per_atom": -1.029, "band_gap_with_spin_orbit_eV": 0.0, "states_at_fermi_level_with_spin_orbit_per_eV_per_atom": 0.5, "dimensions_of_bonding": 3, "is_polar": false, "nearest_neighbours_Å": {"Pt–Al": 2.4, "Al–Ge": 2.55, "Y–Al": 3.2}, "neighbours": {"Y": "8 Al (4 at 3.20 and 4 at 3.34 Å), 6 Pt (4 at 3.22 and 2 at 3.36 Å) and 2 Ge at 3.36 Å", "Pt1": "4 Al at 2.55 Å, 4 Ge at 2.98 Å and 4 Y at 3.36 Å [distorted cuboctahedron]", "Pt2": "5 Al (1 at 2.40 and 4 at 2.51 Å) and 4 Y at 3.22 Å", "Al1 and Al2": "4 Pt at 2.51 Å, 4 Al at 2.98 Å and 4 Y at 3.34 Å [distorted cuboctahedron]", "Al3": "3 Pt (1 at 2.40 and 2 at 2.55 Å), 2 Ge at 2.55 Å and 4 Y at 3.20 Å", "Ge": "4 Al at 2.55 Å, 4 Pt at 2.98 Å and 4 Y at 3.36 Å [distorted cuboctahedron]"}, "lowest_mixture_of_other_formulas": [{"formula": "YPt3Al5", "space_group": "Pnma", "share_of_atoms": 0.6, "formation_energy_eV_per_atom": -1.104, "structure_is_by_analogy": true}, {"formula": "Y3Pt2Ge3", "space_group": "Cmcm", "share_of_atoms": 0.178, "formation_energy_eV_per_atom": -1.174, "structure_is_from": "Alexandria"}, {"formula": "Y3Pt5Al6", "space_group": "Immm", "share_of_atoms": 0.156, "formation_energy_eV_per_atom": -1.199, "structure_is_from": "our own calculations"}, {"formula": "YGe", "space_group": "Cmcm", "share_of_atoms": 0.067, "formation_energy_eV_per_atom": -0.977, "structure_is_from": "the Materials Project"}], "energy_above_that_mixture_meV_per_atom": 85}, "notes_on_the_results": {"notes": ["No lower state came from starting with parallel or opposed spins."]}, "run_times": {"relaxation_and_ground_state": ["The learned potential PET-MAD, first guess at the structure, which DFT may not use (10 atoms): 12 s on 4 vCPUs (Intel Xeon).", "r²SCAN single point, 8 runs (10 atoms): from 9 s (196 k-points, light settings) to 28 s (196 k-points, spin-polarised, light settings) on 4 vCPUs, summing to 2.3 min.", "r²SCAN single point, 4 runs (20 atoms, spin-polarised, light settings): from 14 s to 44 s (both of those: 98 k-points) on 16 vCPUs (AMD EPYC), summing to 99 s.", "r²SCAN relaxation (10 atoms, 196 k-points, 5 steps): 20 s on 4 vCPUs (Intel Xeon).", "r²SCAN single point with band energies (10 atoms, 256 k-points, bands at 126 k-points): 10 s on 16 vCPUs (AMD EPYC).", "r²SCAN single point with density of states (10 atoms, 147 k-points, 1,176-point k-mesh for the density of states): 17 s on 4 vCPUs (AMD EPYC).", "r²SCAN+SOC single point with density of states (10 atoms, 147 k-points, 1,176-point k-mesh for the density of states): 24 s on 16 vCPUs (AMD EPYC).", "Together these used 48 vCPU-minutes."]}}